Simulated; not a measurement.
{"material": "Zr3Cu4Ge2", "space_group": "P-62m (189)", "method": "Plane-wave PAW DFT in our DFT code, on a perfect, fully ordered crystal, which may really be disordered, or stable only at another pressure or temperature. The main method, r²SCAN, relaxed it at 0 K within its space group, and searched its primitive cell for a lower electronic or magnetic state. Its Fermi surface is in r²SCAN, PBEsol, LAK (the meta-GGA of Lebeda, Aschebrock and Kümmel), HSE06 and r²SCAN with spin–orbit coupling, all from that structure and any moments, with no further search. Spin–orbit coupling is left out unless it's named. The interpolated bands were cut into sheets at a row of energies, for a thermal mean at 295 K, and Chambers's formula was summed over the electrons' semiclassical orbits on them, without magnetic breakdown. Except in any section on phonons, the scattering isn't calculated. Every state is assumed to have either the same mean free path λ or the same relaxation time, whose size then cancels from the weak-field Hall coefficient. In r²SCAN with spin–orbit coupling the sheets are the program's coarser ones, since the run with the usual ones failed. The Hall tensors for assumed scattering in r²SCAN with spin–orbit coupling, at 295 K, and any bands' parts of them, come instead from further runs, in which our own code summed the weak-field limit of Chambers's formula over the sheets' triangles, with no orbits. Those sheets were cut at the usual accuracy.", "definitions": "The Hall tensor R is that of E = (R B) × J, and is negative for electrons. Its mean is a third of its trace. The Hall density is 1/|eR|, from that mean, and counts the carriers only for a single round pocket. ρλ is the resistivity times an equal path, and its mean is that of the mean conductivity. The Hall mobility is the size of the mean R over the mean resistivity, so in an anisotropic metal it mixes directions. It's left out where the anisotropy is extreme, or puts it above the mobility for every choice of axes. The ballistic conductance is per area of the named plane. x lies along a, y in the plane of a and b, and z at right angles to both.", "tests": "Our tests, as shares of a Hall tensor's largest component (or of 0.5e-10 m³/C, if that is more), for assumed scattering: in the main method, finer meshes and sheets moved about 4,000 metals' tensors at 0 K by a median 0.3%, about one in 100 by over 10%, and the worst by 56%. Our own sum over the triangles stands in for the orbits where the usual sheets failed, where ρλ differs over tenfold between directions, or where the tensors at 0 and 295 K lie very far apart. In PBEsol, VASP with BoltzTraP2 repeated 131 cells of up to 8 atoms within a median 2.5% for equal paths and 5% for equal times, though a tenth were over about 20% off, and the worst 73%. The finer settings moved the mean transverse magnetoresistance at 100 T nm by a median 0.3% of itself and up to 20%, where it's over 0.001%. HSE06's k-mesh is twice as coarse as the others', and neither it nor the phonons' meshes were tested.", "lab_check": "Our Hall coefficients missed their lab check, which was fixed beforehand for equal paths. In 15 nonmagnetic compounds at room temperature, two of them silicides and none an aluminide, the main method's differed from the measured ones by a median 59%, with one sign wrong, and 5 of 14 elements' signs were wrong too. For equal times the compounds' differed by 57%, with no sign wrong. With the phonons' own scattering they differed by 39%, with no sign wrong, in the 14 that gave a value. Most of the measurements are of films or were read off figures, and three doubtful ones were left out. Other studies of three of our worst misses, which we looked for only afterwards, differ from those used by up to tenfold and lie nearer to ours, so these figures may overstate our errors up to twofold.", "with_the_phonons'_scattering": "Its phonons weren't calculated, so its stability is unchecked too.", "Hall_coefficient_at_295_K_for_assumed_scattering_1e-10_m3_C": {"r²SCAN": {"equal_mean_free_paths": {"field along a": -11.4, "field along c": -7.45, "mean": -10.1}, "equal_relaxation_times": {"field along a": -2.75, "field along c": -0.006, "mean": -1.84}}, "PBEsol": {"equal_mean_free_paths": {"field along a": -11.5, "field along c": -6.84, "mean": -9.96}, "equal_relaxation_times": {"field along a": -1.69, "field along c": 2.22, "mean": -0.384}}, "LAK": {"equal_mean_free_paths": {"field along a": -9.95, "field along c": -5.59, "mean": -8.49}, "equal_relaxation_times": {"field along a": -2.21, "field along c": 1.58, "mean": -0.946}}, "HSE06": {"equal_mean_free_paths": {"field along a": -12.3, "field along c": -7.96, "mean": -10.9}, "equal_relaxation_times": {"field along a": -1.51, "field along c": 2.45, "mean": -0.187}}, "r²SCAN with spin–orbit coupling": {"equal_mean_free_paths": {"field along a": -11.2, "field along c": -7.62, "mean": -10.0}, "equal_relaxation_times": {"field along a": -2.67, "field along c": -0.104, "mean": -1.81}}}, "its_mean_for_equal_paths": {"sign": "All 5 methods with a value have it negative, though they share that assumption.", "range_across_methods_1e-10_m3_C": 2.41, "as_percent_of_their_mean_size": 24.0}, "from_that_mean": {"r²SCAN": {"sign": "as of electrons", "Hall_density_1e22_per_cm3": 0.62, "Hall_density_per_atom": 0.0981, "Hall_mobility_for_each_nm_of_path_cm2_V_s": 3.03}, "PBEsol": {"sign": "as of electrons", "Hall_density_1e22_per_cm3": 0.627, "Hall_density_per_atom": 0.0991, "Hall_mobility_for_each_nm_of_path_cm2_V_s": 2.91}, "LAK": {"sign": "as of electrons", "Hall_density_1e22_per_cm3": 0.735, "Hall_density_per_atom": 0.116, "Hall_mobility_for_each_nm_of_path_cm2_V_s": 2.6}, "HSE06": {"sign": "as of electrons", "Hall_density_1e22_per_cm3": 0.574, "Hall_density_per_atom": 0.0907, "Hall_mobility_for_each_nm_of_path_cm2_V_s": 3.24}, "r²SCAN with spin–orbit coupling": {"sign": "as of electrons", "Hall_density_1e22_per_cm3": 0.623, "Hall_density_per_atom": 0.0985, "Hall_mobility_for_each_nm_of_path_cm2_V_s": 3.0}}, "by_band_in_r²SCAN_for_equal_paths": {"about": "The bands near the Fermi level, upwards in energy, but for those with next to no part. Two that a screw axis sticks together on a face of the zone count as one.", "bands": [{"percent_of_the_conductivity": 0.0, "part_of_the_mean_Hall_coefficient_1e-10_m3_C": 0.077}, {"percent_of_the_conductivity": 14.0, "part_of_the_mean_Hall_coefficient_1e-10_m3_C": 3.33}, {"percent_of_the_conductivity": 26.0, "part_of_the_mean_Hall_coefficient_1e-10_m3_C": 3.82}, {"percent_of_the_conductivity": 59.8, "part_of_the_mean_Hall_coefficient_1e-10_m3_C": -17.1}, {"percent_of_the_conductivity": 0.2, "part_of_the_mean_Hall_coefficient_1e-10_m3_C": -0.186}]}, "magnetoresistance": {"about": "The rise of the resistivity in a field, in % and to no finer than 0.001, for equal paths. It depends only on the field times the path. A mean is over fields and currents along x, y and z. These values have no lab check.", "transverse_mean": {"r²SCAN": {"100 T nm": 2.2, "1000 T nm": 73.0}, "PBEsol": {"100 T nm": 2.3, "1000 T nm": 72.0}, "LAK": {"100 T nm": 2.3, "1000 T nm": 73.0}, "HSE06": {"100 T nm": 2.5, "1000 T nm": 77.0}, "r²SCAN with spin–orbit coupling": {"100 T nm": 2.2, "1000 T nm": 73.0}}, "longitudinal_mean": {"r²SCAN": {"100 T nm": 0.79, "1000 T nm": 10.0}, "PBEsol": {"100 T nm": 0.7, "1000 T nm": 9.3}, "LAK": {"100 T nm": 0.81, "1000 T nm": 11.0}, "HSE06": {"100 T nm": 0.79, "1000 T nm": 10.0}, "r²SCAN with spin–orbit coupling": {"100 T nm": 0.72, "1000 T nm": 10.0}}, "in_r²SCAN_at_100_T_nm": {"field along x": {"current along x": 0.81, "current along y": 1.8, "current along z": 3.0}, "field along y": {"current along x": 1.8, "current along y": 0.81, "current along z": 3.0}, "field along z": {"current along x": 1.9, "current along y": 1.9, "current along z": 0.73}}}, "Fermi_surface": {"r²SCAN": {"rho_lambda_1e-16_ohm_m2": {"along a": 32.7, "along c": 34.0, "mean": 33.2}, "mean_speed_1e5_m_s": 2.96, "ballistic_conductance_1e15_S_m2": {"(0001)": 0.206, "(10-10)": 0.221, "(11-20)": 0.22, "(10-11)": 0.228}}, "PBEsol": {"rho_lambda_1e-16_ohm_m2": {"along a": 33.7, "along c": 35.5, "mean": 34.3}, "mean_speed_1e5_m_s": 2.71, "ballistic_conductance_1e15_S_m2": {"(0001)": 0.2, "(10-10)": 0.215, "(11-20)": 0.214, "(10-11)": 0.219}}, "LAK": {"rho_lambda_1e-16_ohm_m2": {"along a": 32.4, "along c": 33.1, "mean": 32.6}, "mean_speed_1e5_m_s": 2.94, "ballistic_conductance_1e15_S_m2": {"(0001)": 0.209, "(10-10)": 0.224, "(11-20)": 0.222, "(10-11)": 0.233}}, "HSE06": {"rho_lambda_1e-16_ohm_m2": {"along a": 33.7, "along c": 33.4, "mean": 33.6}, "mean_speed_1e5_m_s": 3.49, "ballistic_conductance_1e15_S_m2": {"(0001)": 0.212, "(10-10)": 0.216, "(11-20)": 0.216, "(10-11)": 0.226}}, "r²SCAN with spin–orbit coupling": {"rho_lambda_1e-16_ohm_m2": {"along a": 33.0, "along c": 34.2, "mean": 33.4}, "mean_speed_1e5_m_s": 2.94, "ballistic_conductance_1e15_S_m2": {"(0001)": 0.204, "(10-10)": 0.22, "(11-20)": 0.219, "(10-11)": 0.226}}}, "at_0_K": {"Hall_coefficient_1e-10_m3_C": {"r²SCAN": {"equal_mean_free_paths": {"field along a": -19.0, "field along c": -12.7, "mean": -16.9}, "equal_relaxation_times": {"field along a": -5.54, "field along c": -1.73, "mean": -4.26}}}, "largest_change_of_a_component_with_finer_meshes_and_sheets_in_r²SCAN": {"equal_mean_free_paths": {"1e-10_m3_C": 0.04, "percent_of_the_largest_component": 0.2}, "equal_relaxation_times": {"1e-10_m3_C": 0.052, "percent_of_the_largest_component": 0.9}}}, "copper_calculated_likewise": {"Hall_coefficient_at_295_K_1e-10_m3_C": {"with_the_phonons'_scattering": {"r²SCAN": -0.399, "PBEsol": -0.389, "RPBE": -0.477}, "equal_mean_free_paths": {"r²SCAN": -0.357, "PBEsol": -0.358, "LAK": -0.35, "HSE06": -0.375}, "equal_relaxation_times": {"r²SCAN": -0.452, "PBEsol": -0.453, "LAK": -0.444, "HSE06": -0.472}}, "transverse_magnetoresistance_at_100_T_nm_percent": {"r²SCAN": 0.027, "PBEsol": 0.027, "LAK": 0.027, "HSE06": 0.028}}, "structure_in_r²SCAN": {"conventional_cell": {"lengths_A": [6.4056, 6.4056, 4.0046], "angles_deg": [90.0, 90.0, 120.0]}, "primitive_vectors_A": [[6.4056, 0.0, 0.0], [-3.2028, 5.5474, 0.0], [0.0, 0.0, 4.0046]], "fractional_sites": [["Zr", 0.4078, 0.0, 0.0], ["Zr", 0.0, 0.4078, 0.0], ["Zr", 0.5922, 0.5922, 0.0], ["Cu", 0.0, 0.0, 0.0], ["Cu", 0.7614, 0.0, 0.5], ["Cu", 0.0, 0.7614, 0.5], ["Cu", 0.2386, 0.2386, 0.5], ["Ge", 0.3333, 0.6667, 0.5], ["Ge", 0.6667, 0.3333, 0.5]]}, "run_times": ["r²SCAN relaxation of the crystal, with a search for lower electronic states, in our DFT code (9 atoms): 158 s on 32 vCPUs (Intel Xeon).", "r²SCAN Fermi sheets at 295 K, with their orbits in a magnetic field, in our DFT code (9 atoms): 214 s on 16 vCPUs (Intel Xeon).", "r²SCAN Fermi sheets at 0 K, with their orbits in a magnetic field, in our DFT code, 2 runs (9 atoms): 20 to 45 s each on 16 vCPUs (AMD EPYC).", "PBEsol Fermi sheets at 295 K, with their orbits in a magnetic field, in our DFT code (9 atoms): 147 s on 16 vCPUs (Intel Xeon).", "LAK Fermi sheets at 295 K, with their orbits in a magnetic field, in our DFT code (9 atoms): 130 s on 16 vCPUs (AMD EPYC).", "HSE06 Fermi sheets at 295 K, with their orbits in a magnetic field, in our DFT code (9 atoms): 180 s on 16 vCPUs (AMD EPYC).", "r²SCAN with spin–orbit coupling Fermi sheets at 295 K, with their orbits in a magnetic field, in our DFT code, in which at least one calculation stopped for want of memory: 103 s on 16 vCPUs (AMD EPYC).", "r²SCAN with spin–orbit coupling Fermi sheets at 295 K, with their orbits in a magnetic field, in our DFT code (9 atoms): 132 s on 16 vCPUs (Intel Xeon).", "r²SCAN with spin–orbit coupling Fermi sheets at 295 K, for the sum over their triangles, in our DFT code (9 atoms): 707 s on 16 vCPUs (AMD EPYC 9755)."]}